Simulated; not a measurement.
{"layers_of": "vtms", "formula": "SiC5H12", "series": "Only the coverage changes.", "abbreviations": {"vtms": "vinyltrimethylsilane, SiC5H12"}, "face": "Cu(111)", "about": "Part of a network of reactions for the thermal atomic layer deposition of Cu on itself. The slab was cut from the crystal at rev-vdW-DF2's lattice (a = 3.608 Å), and is 6.2 Å thick, with its lowest 50% of atoms held. In rev-vdW-DF2's tests of this slab with Cl, CO and an adatom, a finer k-mesh than the energies' moved an energy of adsorption by up to 0.02 eV (1.4%), a wider cell (where the site was the same) by 0.03 eV (2.2%), and more held layers by 0.04 eV (3.0%), where the percentages are of those energies' mean size.", "method": "Plane-wave PAW DFT in our DFT code. rev-vdW-DF2 made the structures and vibrations, from starts that learned potentials proposed, and r²SCAN+rVV10, optB88-vdW and RPBE are single points on those structures. optB88-vdW is close kin to rev-vdW-DF2, so their agreement shows little. RPBE has no dispersion, so it binds large fragments too weakly, to the slab and to each other. A star marks what is adsorbed. Energies are electronic, with no zero-point energy unless they say so. PET-MAD ran with D3 dispersion. The slab is Cu64, with its lowest 32 atoms held, in a cell of 0.90 nm² by 25 Å, with a dipole correction. Its k-mesh is 2×2 shifted for structures and 4×4 shifted for energies, which are extrapolated from a Gaussian smearing of 0.2 eV. Each energy had a search for lower electronic states. rev-vdW-DF2's also tested for a magnet, and the other methods have spin only where it found one. Each layer is the lowest that was found with every copy whole and touching the slab, and with no atom of the slab over about 1.8 Å from its site. It has to repeat with the cell, so an order that doesn't fit is missed. Copies may not come within bonding distance, of about 1.25 single bonds, except by metal, Si or B atoms, or as bare P. Nothing here tests a layer against breaking up, or against a compound of the film. The cell holds only a few copies, and some counts can't pack evenly in it. So where the binding jumps, and by how much, depends on the cell as well as on the ligand. ", "known_errors": ["Against 9 binding energies of H, O and small molecules on Ru, Rh and Ir, derived from measurements, the mean absolute error was 0.33 eV (29% of the mean size) in rev-vdW-DF2, 0.49 (43%) in r²SCAN+rVV10, 0.33 (29%) in optB88-vdW and 0.29 (25%) in RPBE. In rev-vdW-DF2, all of them were too strong. RPBE's error is mostly that of NH₃ and two alkanes, which it binds too weakly or not at all. In rev-vdW-DF2, 7 differences between them of over 0.2 eV (0.61 on average) were 25% off, and 100% had the right sign. So rev-vdW-DF2 missed our pass mark (0.2 eV and 25%, with differences under 50% off and 85% right in sign). Trends between faces are barely tested. No measured case had a halogen, a precursor or a large ligand, or was on Mo or a compound.", "Against the 7 densest layers seen in vacuum on Ru and Rh, the mean absolute error was 0.10 of a layer (17% of the mean size) in rev-vdW-DF2, 0.14 (23%) in r²SCAN+rVV10, 0.10 (17%) in optB88-vdW and 0.08 (14%) in RPBE. Ours end where one more molecule binds by under 30 kT, partly at assumed temperatures, and Cl's and Br's were 56% and 31% too dense in rev-vdW-DF2, though slow sticking may limit the measured ones. Against 2 measured falls of binding with coverage on Ru, the mean absolute error was 0.18 eV (41% of the mean size) in rev-vdW-DF2, 0.15 (34%) in r²SCAN+rVV10, 0.18 (40%) in optB88-vdW and 0.07 (16%) in RPBE. So rev-vdW-DF2 met our pass mark (20% in the layers, and 0.2 eV and 50% in the falls). No measured case was of a large ligand, or on Mo or a compound.", "For 42 random fragments and faces, a search twice as long from another seed differed by 0.010 eV a copy on average over 216 counts (4% of their mean change with coverage), and 0.24 at worst, where no atom of the slab had moved by over 0.8 Å. Where one had, it was 0.037 eV a copy on average over 69 counts (11% of their mean change with coverage), and 0.23 at worst.", "In 54 random cases with no spin in the narrower cells, VASP's r²SCAN+rVV10 gave the changes in a copy's mean energy with coverage within 0.011 eV of this program's on average (2.4% of their mean size), and 0.05 eV at worst."], "search": "At each count the learned potential PET-MAD began 80 to 96 relaxations, of ordered and random arrangements and of changes to the lowest. Another learned potential also ranked the lowest, with short anneals. DFT relaxed up to 5 of each count, and a lower one may exist.", "reaction": "vtms(g) → vtms*", "how_to_read": "A further copy's energy is the mean for those added since the row before. Structures have z from the clean slab's highest atom, and leave out H. Distances between copies leave out H.", "clean_face_in_rev-vdW-DF2": {"sides_Å": [[10.2, 0.0], [-5.1, 8.84]], "repeats_of_its_smallest_cell": 16, "work_function_eV": 5.02, "highest_atoms_Å": "Cu -0.03 1.49 -2.06; Cu -1.30 3.70 -2.06; Cu -2.58 5.91 -2.06; Cu -3.85 8.12 -2.06; Cu 2.52 1.49 -2.06; Cu 1.25 3.70 -2.06; Cu -0.03 5.91 -2.06; Cu -1.30 8.12 -2.06; Cu 5.08 1.49 -2.06; Cu 3.80 3.70 -2.06; Cu 2.52 5.91 -2.06; Cu 1.25 8.12 -2.06; Cu 7.63 1.49 -2.06; Cu 6.35 3.70 -2.06; Cu 5.07 5.91 -2.06; Cu 3.80 8.12 -2.06; Cu 1.24 0.75 0.00; Cu -0.03 2.96 0.00; Cu -1.31 5.17 0.00; Cu -2.58 7.38 0.00; Cu 3.80 0.75 0.00; Cu 2.52 2.96 0.00; Cu 1.24 5.17 0.00; Cu -0.03 7.38 0.00; Cu 6.35 0.75 0.00; Cu 5.07 2.96 0.00; Cu 3.80 5.17 0.00; Cu 2.52 7.38 0.00; Cu 8.90 0.75 0.00; Cu 7.62 2.96 0.00; Cu 6.35 5.17 0.00; Cu 5.07 7.38 0.00"}, "layers": [{"copies": 1, "per_nm²": 1.1, "each_further_copy_eV": {"rev-vdW-DF2": -0.59, "r²SCAN+rVV10": -0.91, "optB88-vdW": -0.67, "RPBE": 0.62, "range": "1.53 eV, 219% of their mean size (0.32 eV without RPBE)", "signs": "differ, but only by RPBE's"}, "in_rev-vdW-DF2": {"copies_by_their_bonds": {"C to 1 Cu (×2)": 1}, "bonds_to_the_slab_Å": {"C–Cu": "2.21 to 2.25"}, "mean_bader_charge_e": -0.09, "work_function_eV": 4.13, "largest_move_of_a_slab_atom_Å": 0.27, "structure_Å": "C 6.07 4.08 2.20; C 6.04 5.46 2.43; Si 7.32 6.31 3.54; C 8.99 5.47 3.42; C 7.44 8.15 3.25; C 6.61 6.03 5.27"}}, {"copies": 2, "per_nm²": 2.2, "each_further_copy_eV": {"rev-vdW-DF2": -0.62, "r²SCAN+rVV10": -0.86, "optB88-vdW": -0.78, "RPBE": 1.0, "range": "1.86 eV, 228% of their mean size (0.24 eV without RPBE)", "signs": "differ, but only by RPBE's"}, "mean_of_all_copies_eV": {"rev-vdW-DF2": -0.61, "r²SCAN+rVV10": -0.88, "optB88-vdW": -0.72, "RPBE": 0.81}, "in_rev-vdW-DF2": {"copies_by_their_bonds": {"C to 1 Cu (×2)": 2}, "bonds_to_the_slab_Å": {"C–Cu": "2.20 to 2.25"}, "to_the_nearest_other_copy_Å": "3.64", "mean_bader_charge_e": -0.12, "work_function_eV": 3.76, "largest_move_of_a_slab_atom_Å": 0.29, "structure_Å": "C -2.19 9.98 2.28; C -0.81 9.99 2.45; Si 0.06 8.79 3.60; C -0.49 7.01 3.36; C 1.92 9.01 3.52; C -0.49 9.34 5.32; C 2.66 5.61 2.18; C 3.79 4.84 2.44; Si 5.17 5.41 3.59; C 5.53 7.24 3.40; C 6.74 4.40 3.42; C 4.45 5.11 5.31"}}, {"copies": 3, "per_nm²": 3.3, "each_further_copy_eV": {"rev-vdW-DF2": 0.19, "r²SCAN+rVV10": -0.13, "optB88-vdW": 0.01, "RPBE": 2.41, "range": "2.54 eV, 371% of their mean size (0.32 eV without RPBE)", "signs": "differ"}, "mean_of_all_copies_eV": {"rev-vdW-DF2": -0.34, "r²SCAN+rVV10": -0.63, "optB88-vdW": -0.48, "RPBE": 1.34}, "in_rev-vdW-DF2": {"copies_by_their_bonds": {"C to 1 Cu (×2)": 3}, "bonds_to_the_slab_Å": {"C–Cu": "2.18 to 2.28"}, "to_the_nearest_other_copy_Å": "3.27 to 3.34", "mean_bader_charge_e": -0.16, "work_function_eV": 3.52, "largest_move_of_a_slab_atom_Å": 0.33, "structure_Å": "C 2.39 4.45 2.06; C 1.10 4.70 2.52; Si 0.85 5.75 4.07; C 2.20 5.31 5.30; C -0.76 5.27 4.91; C 0.96 7.57 3.67; C 8.22 1.66 2.08; C 7.76 2.92 2.49; Si 6.39 2.86 3.78; C 7.14 2.04 5.31; C 5.71 4.52 4.29; C 4.94 1.84 3.17; C -2.41 6.46 2.18; C -2.50 7.82 2.46; Si -3.76 8.56 3.64; C -5.49 7.85 3.49; C -3.84 10.42 3.50; C -3.11 8.20 5.38"}}], "denser_layers": "With 4 copies DFT's relaxations left no such layer: a copy rose out of contact with the slab (1 start). So the last row is where the search ended, and a real layer may saturate before or after it.", "lower_structures": ["In rev-vdW-DF2, with 3 in the cell, a start in which a copy rose out of contact with the slab ended 0.65 eV a cell lower, so that layer is at best metastable."], "whether_the_methods_agree_on_further_copies": {"margin_eV": 0.05, "on_each_member's_sign": {"agree": 0, "disagree": 3}, "on_each_pair's_order": {"agree": 2, "disagree": 1}}, "run_times": ["a search for a fragment's layers with the learned potential PET-MAD (154 atoms): 2,886 s on 16 vCPUs (AMD EPYC).", "anneals by molecular dynamics, and relaxations with a learned potential, and not DFT, 4 runs (82 to 136 atoms): 102 to 160 s each on one shared H100.", "relaxations with a learned potential, and not DFT, 4 runs (82 to 136 atoms): 2 to 7 s each on one shared H100.", "rev-vdW-DF2 relaxation of a slab in our DFT code, 16 runs (64 to 136 atoms): 33 to 1,147 s each on 16 vCPUs (AMD EPYC, Intel Xeon).", "rev-vdW-DF2 single point on a slab in our DFT code, with a search for lower electronic states, 4 runs (64 to 100 atoms): 22 to 610 s each on 16 vCPUs (AMD EPYC, Intel Xeon).", "r²SCAN+rVV10 single point on a slab in our DFT code, with a search for lower electronic states, 3 runs (64 to 100 atoms): 210 to 816 s each on 16 vCPUs (AMD EPYC, Intel Xeon).", "optB88-vdW single point on a slab in our DFT code, with a search for lower electronic states, 3 runs (64 to 100 atoms): 73 to 504 s each on 16 vCPUs (Intel Xeon).", "RPBE single point on a slab in our DFT code, with a search for lower electronic states, 3 runs (64 to 100 atoms): 50 to 85 s each on 16 vCPUs (AMD EPYC, Intel Xeon).", "rev-vdW-DF2 single point on a slab in our DFT code, with a search for lower electronic states (118 atoms): 294 s on 32 vCPUs (AMD EPYC).", "r²SCAN+rVV10 single point on a slab in our DFT code, with a search for lower electronic states (118 atoms): 210 s on 32 vCPUs (Intel Xeon).", "optB88-vdW single point on a slab in our DFT code, with a search for lower electronic states (118 atoms): 56 s on 32 vCPUs (AMD EPYC).", "RPBE single point on a slab in our DFT code, with a search for lower electronic states (118 atoms): 60 s on 32 vCPUs (Intel Xeon)."]}